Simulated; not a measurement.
{"series": "Permittivity and gap: perovskite ATiO₃ with 6 Ca for A and 6 Zr for Ti in 8 formula units, with its cations in a quasi-random order, stress-free", "what_changes": "A", "about": "These values are gathered from the members' own records, and the series may have further members that aren't given here. A pair of members is compared in the methods that have both. The methods disagree on it if two put it in opposite orders, each by more than any stated margin, and it's otherwise too close to tell if one is within that margin. Signs are counted likewise. A percentage is null where the mean size is within the margin. Agreement between methods doesn't show that they're right.", "quantities": [{"quantity": "1000 over the mean static permittivity", "methods_and_checks": [{"for": ["Ba"], "about": "DFT in VASP at 0 K, in small ordered cells, from structures that the learned potential PET-MAD proposed. Each functional has its own relaxations. A ferroelectric cell's permittivity is that of one frozen domain. So a dopant or strain that makes it more polar can lower it here, and yet raise it at room temperature, by bringing the Curie point nearer. No such permittivity has a check against measurements. Of the checks against measurements that bear on such cells, r²SCAN+rVV10 passed 2 and missed 1, as the members' records say. It missed the check of changes with doping and alloying. A doped cell is one arrangement in one shape of cell, either of which can decide the sign of a change."}, {"for": ["Sr"], "about": "DFT in VASP at 0 K, in small ordered cells, from structures that the learned potential PET-MAD proposed. Each functional has its own relaxations. A ferroelectric cell's permittivity is that of one frozen domain. So a dopant or strain that makes it more polar can lower it here, and yet raise it at room temperature, by bringing the Curie point nearer. No such permittivity has a check against measurements. Of the checks against measurements that bear on such cells, r²SCAN+rVV10 passed 2 and missed 1, as the members' records say. It missed the check of changes with doping and alloying. A doped cell is one arrangement in one shape of cell, either of which can decide the sign of a change. Undoped SrTiO₃ is slightly ferroelectric here in r²SCAN+rVV10 and PBEsol, but not in the LDA, so a change that undoes this can raise its permittivity. The real crystal isn't polar even when cold, because of its ions' quantum motion, which is left out here."}], "members": [{"member": "Ba", "note": "As the cell repeats, its remaining Ba and Ti atoms form endless rows of sites under 4 Å apart. Its own record lists a doubt."}, {"member": "Sr", "note": "As the cell repeats, its remaining Sr and Ti atoms form endless rows of sites under 4 Å apart. By formal charges, its ions' shifts give a polarisation in µC/cm² of 8.5 in r²SCAN+rVV10, 8.5 in PBEsol and 8.1 in the LDA. Its own record lists a doubt.", "r²SCAN+rVV10": 21.6, "PBEsol": 18.5, "LDA": 20.1}]}, {"quantity": "the permittivity between fields of ±1 MV/cm along the most polarisable axis", "methods_and_checks": ["DFT in VASP at 0 K, in small ordered cells, from structures that the learned potential PET-MAD proposed. Each functional has its own relaxations. For such cells it has no check against measurements. A doped cell is one arrangement in one shape of cell, either of which can decide the sign of a change."], "members": [{"member": "Ba", "note": "As the cell repeats, its remaining Ba and Ti atoms form endless rows of sites under 4 Å apart. Its own record lists a doubt."}, {"member": "Sr", "note": "As the cell repeats, its remaining Sr and Ti atoms form endless rows of sites under 4 Å apart. Its own record lists a doubt.", "r²SCAN+rVV10": 61.6, "PBEsol": 76.7, "LDA": 71.4}]}, {"quantity": "the gap, in eV", "methods_and_checks": ["DFT in VASP at 0 K, in small ordered cells, from structures that the learned potential PET-MAD proposed. Each functional has its own relaxations, but for the hybrids and any G₀W₀, which are on the r²SCAN+rVV10 structures. Of the checks against measurements that bear on such cells, HSE06 passed 1 and missed none, as the members' records say. A doped cell is one arrangement in one shape of cell, either of which can decide the sign of a change."], "members": [{"member": "Ba", "note": "As the cell repeats, its remaining Ba and Ti atoms form endless rows of sites under 4 Å apart. Its own record lists a doubt.", "r²SCAN+rVV10": 3.65, "PBEsol": 3.19, "LDA": 3.17, "HSE06": 4.81, "dielectric-dependent hybrid": 5.11}, {"member": "Sr", "note": "As the cell repeats, its remaining Sr and Ti atoms form endless rows of sites under 4 Å apart. Its own record lists a doubt.", "r²SCAN+rVV10": 3.66, "PBEsol": 3.23, "LDA": 3.19, "HSE06": 4.86, "dielectric-dependent hybrid": 5.16}], "agreement": {"margin": 0.02, "all methods": {"on_each_member's_sign": {"agree": 2, "disagree": 0}, "on_each_pair's_order": {"agree": 0, "disagree": 0, "too_close_to_tell": 1}}, "PBEsol against r²SCAN+rVV10": {"on_each_member's_sign": {"agree": 2, "disagree": 0}, "on_each_pair's_order": {"agree": 0, "disagree": 0, "too_close_to_tell": 1}, "mean_difference": -0.445, "mean_absolute_difference_as_percent_of_the_mean_size": 12.2, "mean_absolute_difference_in_changes_between_members_as_percent_of_their_mean_size": null}, "LDA against r²SCAN+rVV10": {"on_each_member's_sign": {"agree": 2, "disagree": 0}, "on_each_pair's_order": {"agree": 0, "disagree": 0, "too_close_to_tell": 1}, "mean_difference": -0.475, "mean_absolute_difference_as_percent_of_the_mean_size": 13.0, "mean_absolute_difference_in_changes_between_members_as_percent_of_their_mean_size": null}, "HSE06 against r²SCAN+rVV10": {"on_each_member's_sign": {"agree": 2, "disagree": 0}, "on_each_pair's_order": {"agree": 0, "disagree": 0, "too_close_to_tell": 1}, "mean_difference": 1.18, "mean_absolute_difference_as_percent_of_the_mean_size": 32.3, "mean_absolute_difference_in_changes_between_members_as_percent_of_their_mean_size": null}, "dielectric-dependent hybrid against r²SCAN+rVV10": {"on_each_member's_sign": {"agree": 2, "disagree": 0}, "on_each_pair's_order": {"agree": 0, "disagree": 0, "too_close_to_tell": 1}, "mean_difference": 1.48, "mean_absolute_difference_as_percent_of_the_mean_size": 40.5, "mean_absolute_difference_in_changes_between_members_as_percent_of_their_mean_size": null}}}]}